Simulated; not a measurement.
{"formula": "KCdBO3", "space_group": "P6_3/mmc", "property": "band gap", "method": {"name": "HSE06, without phonons or spin–orbit coupling, but for the values that name the coupling", "program": "dft", "known_error": "In our tests on crystals other than halides to which it gave 4 to 6 eV, HSE06 missed 14 measured band gaps by 0.4 eV on average, nearly always too narrow, and 28 edges of absorption by as much, either way."}, "structure": {"cell": {"a": 5.42, "c": 6.132}, "sites": [["K", "2c", "1/3", "2/3", 0.25], ["Cd", "2a", 0, 0, 0], ["B", "2d", "1/3", "2/3", 0.75], ["O", "6h", 0.8143, 0.6286, 0.25]], "relaxed_in": "r²SCAN", "starting_structure": "a calculated one from the Alexandria database"}, "values": {"band_gap_eV": 4.02, "gap_type": "direct", "valence_top_at": "Γ", "conduction_bottom_at": "Γ", "least_direct_gap_eV": 4.02, "band_gap_with_spin_orbit_eV": 4.02}, "ground_state": {"method": "r²SCAN", "program": "dft", "energy_above_hull_meV_per_atom": 40, "band_gap_eV": 2.83, "magnetic_order": "none"}, "notes_on_the_results": {"notes": ["Spin–orbit coupling doesn't change the gap in r²SCAN on this structure, and so is taken not to change HSE06's."]}, "run_times": {"this_property": ["HSE06 single point with band energies (12 atoms, 100 k-points, bands at 2 k-points): 31 s on 16 vCPUs (Intel Xeon).", "r²SCAN+SOC single point with band energies (12 atoms, 100 k-points, with a search for the band edges over many further k-points): 4 s on 16 vCPUs (AMD EPYC).", "Together these used 9.3 vCPU-minutes.", "Of these, the runs added for a study of the band edges with spin–orbit coupling (methods run: r²SCAN+SOC) used 64 vCPU-seconds.", "A calculation may also rest on runs that weren't added for it."]}}